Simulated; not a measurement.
{"formula": "KNaNbCl6", "space_group": "P-31c", "property": "relaxed structure and formation energy", "method": {"name": "r²SCAN+rVV10", "program": "dft"}, "notes": ["A learned potential took the relaxation's first steps, and DFT finished it. No distortion of lower symmetry was looked for, except any that an order of spins or orbitals brings, so the crystal may be unstable against one.", "The hull is built from a list of measured and predicted phases of these elements, in the same method. Most of those were relaxed by a learned potential and then loosely by DFT, which in a few left the potential's cell as it was.", "In our tests the cohesive energies of 22 transition metals missed by 0.4 eV per atom on average, and a compound carries its elements' errors in proportion.", "The formation energy is relative to bcc K, bcc Na, bcc Nb and Cl₂ molecules.", "Our list of phases has no other structure of this formula, so none was compared.", "Without a U, the gap in r²SCAN+rVV10 of a compound with moments on an open d shell can be several times too narrow.", "r²SCAN+rVV10 can choose the wrong magnetic order, or give one to a crystal that really has none."], "caution": "Some of these results are doubtful; see the notes after them.", "values": {"formation_energy_eV_per_atom": -1.873, "energy_above_hull_meV_per_atom": 39, "cohesive_energy_eV_per_atom": 3.73, "band_gap_eV": 0.4, "gap_is_direct": false, "least_direct_gap_eV": 0.43, "density_g_per_cm3": 2.38, "volume_Å3_per_atom": 28.45, "magnetic_order": "ferromagnetic", "kind_of_order_is_decided_in_this_method": false, "net_moment_μB_per_formula_unit": 1.0, "dimensions_of_bonding": 3, "is_polar": false, "nearest_neighbours_Å": {"Nb–Cl": 2.43, "Na–Cl": 2.76, "K–Cl": 3.07}, "neighbours": {"K": "6 Cl at 3.07 Å [KCl₆ octahedron]", "Na": "6 Cl at 2.76 Å [NaCl₆ octahedron, angles 75 to 96°]", "Nb": "6 Cl at 2.43 Å [NbCl₆ octahedron, angles 87 to 94°]", "Cl": "1 Nb at 2.43 Å, 1 Na at 2.76 Å and 1 K at 3.07 Å"}, "shortest_distances_of_other_pairs_Å": {"Na–Nb": 3.94}, "lowest_mixture_of_other_formulas": [{"formula": "K2NbCl6", "space_group": "P4/mnc", "share_of_atoms": 0.5, "formation_energy_eV_per_atom": -1.969, "structure_is_from": "the Materials Project"}, {"formula": "NbCl4", "space_group": "C2/m", "share_of_atoms": 0.278, "formation_energy_eV_per_atom": -1.619, "structure_is_from": "the Materials Project"}, {"formula": "NaCl", "space_group": "Fm-3m", "share_of_atoms": 0.222, "formation_energy_eV_per_atom": -2.147, "structure_is_from": "the Materials Project"}], "energy_above_that_mixture_meV_per_atom": 39}, "structure": {"cell": {"a": 6.832, "c": 12.67}, "sites": [["K", "2b", 0, 0, 0], ["Na", "2c", "1/3", "2/3", 0.25], ["Nb", "2d", "2/3", "1/3", 0.25], ["Cl", "12i", 0.037, 0.3867, 0.6382]], "relaxed_in": "r²SCAN+rVV10", "before_relaxation": {"source": "a calculated one from the Alexandria database", "space_group": "P-31c", "cell": {"a": 6.984, "c": 13.303}, "sites": [["K", "2b", 0, 0, 0], ["Na", "2c", "1/3", "2/3", 0.25], ["Nb", "2d", "2/3", "1/3", 0.25], ["Cl", "12i", 0.042, 0.3883, 0.6435]]}}, "notes_on_the_results": {"notes": ["Through its 6 Cl, Na shares edges with 3 Nb. Through its 6 Cl, Nb shares edges with 3 Na. That count leaves out K.", "The magnetic order is undecided, since the lowest states are too close to rank with confidence.", "A distortion to a lower symmetry strains the crystal by up to 0.5% and shifts atoms by up to 0.03 Å, which is averaged out in the structure that is given. Before that averaging, Nb has 6 Cl (2 at 2.41, 2 at 2.43 and 2 at 2.44 Å).", "The band gap is indirect, from M to Γ. Both edges of the gap belong to the majority spin. The least direct gap within one spin lies at M."], "on_the_method": {"known_error": "On compounds with a large volume per atom in our tests, it missed measured formation enthalpies by 0.06 eV per atom and volumes by 1.7% on average. Its competing phases and elements may have used any of our builds. Put on one zero, their energies agreed within 0.13 meV per atom in nine of ten, but about one magnetic run in fifty ended in another state."}}, "run_times": {"relaxation_and_ground_state": ["The learned potential PET-MAD, first guess at the structure, which DFT may not use (18 atoms): 11 s on 4 vCPUs (Intel Xeon).", "r²SCAN+rVV10 single point (18 atoms, 32 k-points, spin-polarised): 1.8 min on 4 vCPUs (Intel Xeon).", "r²SCAN+rVV10 single point, 8 runs (spin-polarised): from 17 s (18 atoms, 108 k-points, light settings) to 71 s (18 atoms, 256 k-points) on 16 vCPUs (Intel Xeon), summing to 4.0 min.", "r²SCAN+rVV10 relaxation (18 atoms, 75 k-points, spin-polarised, 7 steps): 2.5 min on 16 vCPUs (Intel Xeon).", "r²SCAN+rVV10 single point (18 atoms, 75 k-points, light settings): 19 s on 4 vCPUs (Intel Xeon).", "r²SCAN+rVV10 single point, 16 runs (spin-polarised): from 12 s (18 atoms, 42 k-points, light settings) to 89 s (36 atoms, 48 k-points, light settings) on 16 vCPUs, summing to 9.5 min.", "r²SCAN+rVV10 relaxation, 2 runs (spin-polarised): 33 s (18 atoms, 42 k-points, 7 steps) and 2.0 min (36 atoms, 24 k-points, 6 steps) on 16 vCPUs (Intel Xeon).", "r²SCAN+rVV10 single point with band energies, 2 runs (18 atoms, 75 k-points, spin-polarised): 23 s (bands at 10 k-points) and 79 s (bands at 80 k-points) on 16 vCPUs (Intel Xeon).", "Together these used 5.6 vCPU-hours."]}}